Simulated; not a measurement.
{"formula": "CuInZrS3", "space_group": "Cmcm", "property": "lattice thermal conductivity", "of": {"temperature_K": 300}, "method": {"name": "harmonic phonons by finite displacements in r²SCAN", "program": "Our DFT code for the forces and phonopy 4.13 for the interpolation, with our own scripts for the force constants and sums", "known_error": "In our tests of r²SCAN, 11 of 136 crystals with a measured structure had an imaginary mode, and in 7 crystals whose lowest mode was at 20i to 73i cm⁻¹, VASP's lay within 9 cm⁻¹ of it."}, "notes": ["Wavevectors q are in the reciprocal axes of the conventional cell.", "The remaining notes are on the crystal's structure and ground state.", "r²SCAN puts Cu's and Ag's filled d levels too high, so such a compound's gap is typically 0.6 to 1.1 eV too narrow, and can close."], "values": {"conductivity_W_per_m_K": null}, "structure": {"cell": {"a": 3.707, "b": 13.98, "c": 9.779}, "sites": [["Cu", "4c", 0, 0.4616, 0.25], ["In", "4c", 0, 0.74, 0.25], ["Zr", "4a", 0, 0, 0], ["S", "4c", 0, 0.0631, 0.25], ["S", "8f", 0, 0.3756, 0.0522]], "relaxed_in": "r²SCAN", "starting_structure": "a calculated one from the Alexandria database"}, "ground_state": {"method": "r²SCAN", "program": "our DFT code", "energy_above_hull_meV_per_atom": 25, "magnetic_order": "none"}, "notes_on_the_results": {"notes": ["No conductivity was calculated, since the Boltzmann equation needs every phonon to be real.", "There are imaginary modes at 2 of the 6 wavevectors that were calculated. The lowest calculated mode is 18i cm⁻¹ at q = (1/2, 1/2, 0). It has 99% of its kinetic energy on In, and moves the atoms mostly along c. In moves furthest. So the crystal would probably distort at 0 K, unless zero-point motion prevents it. Heat can make such a structure stable, which harmonic phonons can't show."]}, "run_times": {"this_property": ["Our DFT code, r²SCAN single point, 57 runs: from 11 s (12 atoms, 256 k-points) to 68 s (24 atoms, 128 k-points) on 16 vCPUs (AMD EPYC), summing to 36 min.", "Our DFT code, r²SCAN DFPT permittivity and Born charges with their ground state (12 atoms, 160 k-points, further k-points of its own for the field's response): 86 s on 16 vCPUs (AMD EPYC).", "phonopy, phonon spectrum and thermal properties from given force constants (12 atoms): 4 s on 4 vCPUs (AMD EPYC).", "phonopy, phonon density of states from given force constants (12 atoms): 3 s on 4 vCPUs (AMD EPYC).", "Together these used 10 vCPU-hours."]}}